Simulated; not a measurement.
{"formula": "BaPdGeSi2", "space_group": "I4mm", "property": "plasma frequency and Fermi velocity", "method": {"name": "r²SCAN", "program": "The DFT code and BoltzTraP2 26.3.1", "known_error": "In our tests on 28 metals, its plasma frequencies missed the measured ones by 13% in the median and were mostly too high, most of all in the magnets Fe and FeSn, at 1.7 and 2.6 times the measured."}, "notes": ["BoltzTraP2 interpolated the bands from 444 irreducible k-points. The sums over the Fermi surface are at 300 K, without spin–orbit coupling. The plasma frequency is Drude's, unscreened. All electrons are taken to have one mean free path λ, which isn't calculated. Correlations that make electrons heavier are left out."], "structure": {"cell": {"a": 4.454, "c": 10.417}, "sites": [["Ba", "2a", 0, 0, 0], ["Pd", "2a", 0, 0, 0.3463], ["Ge", "2a", 0, 0, 0.6101], ["Si", "4b", 0, 0.5, 0.2468]], "relaxed_in": "r²SCAN", "starting_structure": "a calculated one from the Open Quantum Materials Database"}, "values": {"plasma_frequency_eV": 4.86, "rms_fermi_velocity_1e5_m_per_s": 7.55, "resistivity_times_mean_free_path_1e-16_ohm_m2": 16.8, "lowest_plasma_frequency_eV": 3.54, "highest_plasma_frequency_eV": 5.4, "resistivity_times_mean_free_path_along_best_axis_1e-16_ohm_m2": 14.2, "resistivity_times_mean_free_path_along_worst_axis_1e-16_ohm_m2": 26.4}, "ground_state": {"method": "r²SCAN", "program": "dft", "energy_above_hull_meV_per_atom": 54, "magnetic_order": "none"}, "notes_on_the_results": {"notes": ["The plasma frequency is 5.40 eV in the ab plane and 3.54 along c, with a root mean square of 4.86. On their own k-mesh, these sums have 0.33 states per eV and atom at the Fermi level.", "The resistivity times λ is 14.2 × 10⁻¹⁶ Ω m² in the ab plane and 26.4 along c, with a harmonic mean of 16.8."]}, "run_times": {"this_property": ["r²SCAN single point with band energies, 4 runs (5 atoms, 512 k-points): from 17 s (bands at 89 k-points) to 35 s (bands at 320 k-points) on 4 vCPUs (AMD EPYC), summing to 1.8 min.", "r²SCAN single point with band energies (5 atoms, 512 k-points, bands at 444 k-points): 9 s on 16 vCPUs (AMD EPYC).", "BoltzTraP2, band interpolation and Boltzmann transport, 3 runs (5 atoms, 3 bands): from 9 s (89 irreducible k-points) to 9 s (444 irreducible k-points) on 4 vCPUs (Intel Xeon), summing to 27 s.", "Together these used 11 vCPU-minutes."]}}